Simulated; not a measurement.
{"formula": "Ba2PtCu3Sb4", "space_group": "P-4m2", "property": "plasma frequency and Fermi velocity", "method": {"name": "r²SCAN", "program": "The DFT code and BoltzTraP2 26.3.1", "known_error": "In our tests on 28 metals, its plasma frequencies missed the measured ones by 13% in the median and were mostly too high, most of all in the magnets Fe and FeSn, at 1.7 and 2.6 times the measured."}, "notes": ["BoltzTraP2 interpolated the bands from 1365 irreducible k-points. The sums over the Fermi surface are at 300 K, without spin–orbit coupling. The plasma frequency is Drude's, unscreened. All electrons are taken to have one mean free path λ, which isn't calculated. Correlations that make electrons heavier are left out."], "values": {"plasma_frequency_eV": 4.12, "rms_fermi_velocity_1e5_m_per_s": 6.22, "resistivity_times_mean_free_path_1e-16_ohm_m2": 19.5, "lowest_plasma_frequency_eV": 2.45, "highest_plasma_frequency_eV": 4.75, "resistivity_times_mean_free_path_along_best_axis_1e-16_ohm_m2": 15.1, "resistivity_times_mean_free_path_along_worst_axis_1e-16_ohm_m2": 46.2}, "structure": {"cell": {"a": 4.74, "c": 10.61}, "sites": [["Ba", "2g", 0, 0.5, 0.2422], ["Pt", "1a", 0, 0, 0], ["Cu", "1b", 0.5, 0.5, 0], ["Cu", "2g", 0, 0.5, 0.624], ["Sb", "1c", 0.5, 0.5, 0.5], ["Sb", "1d", 0, 0, 0.5], ["Sb", "2g", 0, 0.5, 0.8759]], "relaxed_in": "r²SCAN", "starting_structure": "a calculated one from the Alexandria database"}, "ground_state": {"method": "r²SCAN", "program": "dft", "energy_above_hull_meV_per_atom": 63, "magnetic_order": "none"}, "notes_on_the_results": {"notes": ["The plasma frequency is 4.75 eV in the ab plane and 2.45 along c, with a root mean square of 4.12. On their own k-mesh, these sums have 0.40 states per eV and atom at the Fermi level.", "The resistivity times λ is 15.1 × 10⁻¹⁶ Ω m² in the ab plane and 46.2 along c, with a harmonic mean of 19.5."]}, "run_times": {"this_property": ["r²SCAN single point with band energies (10 atoms, 196 k-points, bands at 40 k-points): 30 s on 4 vCPUs (AMD EPYC).", "r²SCAN single point with band energies, 9 runs (10 atoms, 196 k-points): from 20 s (bands at 105 k-points) to 44 s (bands at 320 k-points) on 16 vCPUs (AMD EPYC), summing to 5.3 min.", "BoltzTraP2, band interpolation and Boltzmann transport, 5 runs (10 atoms, 6 bands): from 5 s (40 irreducible k-points) to 15 s (1,365 irreducible k-points) on 4 vCPUs (AMD EPYC), summing to 40 s.", "Together these used 90 vCPU-minutes."]}}